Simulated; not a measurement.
{"formula": "MgCrF5", "space_group": "P2_12_12_1", "property": "refractive index and optical absorption", "method": {"name": "r²SCAN+U by independent particles, moved to HSE06's gap, without excitons, local fields, phonons or spin–orbit coupling", "program": "dft", "known_error": "We have no test on magnets, and in our tests on 54 other crystals with direct gaps over 1.2 eV, it missed the refractive index measured below the gap by 3% on average."}, "notes": ["In a magnet one shift for all transitions is crude, and those within an ion's own shell, which colour many such crystals, are missing.", "The onsets share the error of HSE06's gap. In our tests on 44 magnetic insulators of 3d metals, HSE06 missed the measured gap, mostly an edge of absorption, by 0.7 eV on average, and was usually too wide.", "The remaining notes are on the crystal's structure and ground state.", "In our tests on five chlorides and bromides, the gap in r²SCAN with a U was up to 1.5 eV too narrow. We have tested no fluoride, whose gap may be several eV too narrow.", "r²SCAN+U can choose the wrong magnetic order, or give one to a crystal that really has none."], "caution": "The crystal's structure or ground state is in some doubt; see the notes after the results.", "structure": {"cell": {"a": 4.754, "b": 5.442, "c": 12.291}, "sites": [["Mg", "4a", 0.2451, 0.1604, 0.1128], ["Cr", "4a", 0.2414, 0.8487, 0.8974], ["F", "4a", 0.071, 0.5511, 0.8631], ["F", "4a", 0.0717, 0.8438, 0.0471], ["F", "4a", 0.0716, 0.5326, 0.6405], ["F", "4a", 0.0868, 0.8482, 0.4516], ["F", "4a", 0.1008, 0.1216, 0.2592]], "relaxed_in": "r²SCAN+U (U = 1 eV on Cr)", "starting_structure": "a guess, made by putting other elements into another crystal's structure, and relaxing or resizing it with learned potentials"}, "values": {"refractive_index_at_long_wavelengths": 1.5, "electronic_permittivity": 2.24, "refractive_index_at_589_nm": 1.51, "refractive_index_at_589_nm_by_polarisation": {"along a": 1.5, "along b": 1.51, "along c": 1.51}, "birefringence_at_long_wavelengths": 0.011, "birefringence_at_589_nm": 0.012, "abbe_number": 70, "onset_of_direct_absorption_at_1_per_μm_eV": 5.59, "onset_above_band_gap_eV": 0.24, "onset_of_direct_absorption_at_10_per_μm_eV": 8.0, "direct_absorption_at_589_nm_per_μm": 0, "efficiency_of_an_ideal_solar_cell_0.5_μm_thick_by_direct_absorption_percent": 0.0}, "ground_state": {"method": "r²SCAN+U", "program": "dft", "energy_above_hull_meV_per_atom": 43, "magnetic_order": "ferromagnetic", "kind_of_order_is_decided_in_this_method": false}, "notes_on_the_results": {"notes": ["Every transition is moved up by 1.75 eV, which makes the least direct gap 5.35 eV, as in HSE06. That is also its band gap.", "The transition across r²SCAN+U's least direct gap, at Γ, is forbidden or nearly so: its Kane energy 2|p|²/m is under 0.01 eV. No transition at that point up to 3.0 eV higher has a mean Kane energy of 1 eV.", "Some polarisation reaches 1 per μm at 5.57 eV, and at 5.68 eV all of them do, a spread of 0.11 eV. By axis, it is first reached at 5.58 eV along a, 5.68 eV along b and 5.57 eV along c.", "Up to 12 eV, the mean ε₂, smoothed by 0.1 eV, has peaks of 0.20 at 6.2 eV, 2.7 at 9.5 eV and 2.0 at 11.3 eV.", "The remaining notes are on the crystal's structure and ground state.", "The magnetic order is undecided, since the lowest states are too close to rank with confidence.", "The gap depends on the order: in r²SCAN+U and on the same k-points, another state, with opposed spins and no net moment, has a gap that is 0.09 eV wider."]}, "run_times": {"this_property": ["HSE06 single point with band energies (28 atoms, 18 k-points, bands at 8 k-points, spin-polarised): 49 s on 16 vCPUs (AMD EPYC).", "r²SCAN+U single point with independent-particle optics (28 atoms, 120 k-points, 218 bands, k·p interpolation between the k-points, spin-polarised): 55 s on 16 vCPUs (AMD EPYC).", "r²SCAN+U single point with independent-particle optics (28 atoms, 120 k-points, 1 k-point for the optics, 65 empty bands, spin-polarised): 41 s on 16 vCPUs (AMD EPYC).", "Together these used 39 vCPU-minutes."]}}